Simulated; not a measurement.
{"series": "S on Sb's site in different crystals, at a charge of +1, as a scatterer of heat", "what_changes": "the host, in order of its own conductivity", "about": "These values are gathered from the members' own records, and the series may have further members that aren't given here. A pair of members is compared in the methods that have both. The methods disagree on it if two put it in opposite orders, each by more than any stated margin, and it's otherwise too close to tell if one is within that margin. Signs are counted likewise. A percentage is null where the mean size is within the margin. Agreement between methods doesn't show that they're right.", "quantities": [{"quantity": "the thermal resistivity that 1e20 defects per cm³ add at 300 K, in m K/kW", "methods_and_checks": ["Each value is from VASP's force constants in that method, our T-matrix for one defect, and phono3py's Boltzmann equation, with our own sum over the three lowest branches. HSE06 and PBEsol take part of their force constants from r²SCAN, so the three aren't independent. Scattering by free carriers is left out, and for dopants that give them the measured added resistivity is typically four times r²SCAN's. For other impurities r²SCAN's is typically off by a factor of 1.6, either way. Both missed our pass mark of 1.5. Defects nearly always lower the conductivity, so the tally of signs says little here."]}, {"quantity": "the fall in the conductivity, as a mean over directions, at 300 K with 1e20 defects per cm³, in per cent", "methods_and_checks": ["Each value is from VASP's force constants in that method, our T-matrix for one defect, and phono3py's Boltzmann equation, with our own sum over the three lowest branches. HSE06 and PBEsol take part of their force constants from r²SCAN, so the three aren't independent. Scattering by free carriers is left out, and for dopants that give them the measured added resistivity is typically four times r²SCAN's. For other impurities r²SCAN's is typically off by a factor of 1.6, either way. Both missed our pass mark of 1.5. Defects nearly always lower the conductivity, so the tally of signs says little here."]}, {"quantity": "the guest's mean stiffness against being moved alone, as a change in per cent from that of the atom that it replaces", "methods_and_checks": ["Each value is from VASP's force constants in that method, our T-matrix for one defect, and phono3py's Boltzmann equation, with our own sum over the three lowest branches. HSE06 and PBEsol take part of their force constants from r²SCAN, so the three aren't independent. Scattering by free carriers is left out, and for dopants that give them the measured added resistivity is typically four times r²SCAN's. For other impurities r²SCAN's is typically off by a factor of 1.6, either way. Both missed our pass mark of 1.5."]}]}